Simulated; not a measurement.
{"formula": "CaIn2O4", "space_group": "Fd-3m", "property": "point defect", "of": {"defect": "Mg on In's site"}, "method": {"name": "HSE06 supercell at one k-point, with the atoms held where r²SCAN left them after a search in PBEsol, and corrected for its size", "program": "VASP 6.6.1, with our DFT code for the band gap and the permittivities, and pydefect 0.10.1 for the correction", "known_error": "Only two deep acceptors' levels were checked, which were 0.06 and 0.13 eV deeper than measured; it binds localised holes less deeply than our study in r²SCAN, by up to 2 eV in the widest gaps."}, "notes": ["This Mg has no valence electron left to give once the defect's charge is −1, so at +1 the further holes are on the host's atoms. Only the nearest neighbours are listed, so longer bonds may be left out.", "The remaining notes are on the crystal's structure and ground state.", "The gap in r²SCAN is typically 20 to 30% too narrow, by our tests."], "caution": "Some of these results are doubtful; see the notes after them.", "values": {"host_band_gap_eV": 3.56, "stable_charges": [1, 0, -1], "further_charges_may_be_stable": true, "transition_levels": [{"charges": "+1/0", "above_valence_band_eV": 0.21, "below_conduction_band_eV": 3.35}, {"charges": "0/-1", "above_valence_band_eV": 0.73, "below_conduction_band_eV": 2.83}]}, "structure": {"origin_choice": 2, "cell": {"a": 9.28}, "sites": [["Ca", "8a", 0.125, 0.125, 0.125], ["In", "16d", 0.5, 0.5, 0.5], ["O", "32e", 0.264, 0.264, 0.264]], "relaxed_in": "r²SCAN", "starting_structure": "a calculated one from the Materials Project"}, "ground_state": {"method": "r²SCAN", "program": "our DFT code", "energy_above_hull_meV_per_atom": 16, "magnetic_order": "none"}, "notes_on_the_results": {"notes": ["Charges from +3 to −1 were calculated, in a supercell of 84 atoms whose images lie 11.4 Å apart. There, at one mean-value k-point, away from Γ, VASP relaxed 19 defect structures with PBEsol, and then, with r²SCAN, the best at each charge that the defect held. A relaxation stops, often at its first step in the second functional, once it is predicted to gain under 4 meV more in the first or 8 meV in the second, and that gain is counted. One that runs out of steps may have up to 50 meV left. The size correction (after Kumagai and Oba) uses a static permittivity of 9.3.", "VASP then ran HSE06 on four of the defect's structures and on the perfect cell, with the atoms held. Those are the states that were stable in r²SCAN or might become so, and the hybrid hasn't tested any other charge. The valence-band top is the perfect cell's highest level, moved by r²SCAN's step from its k-point to the true top, and the gap of 3.6 eV is HSE06's by our DFT code.", "As the Fermi level rises through the gap, the defect's charge goes from +1 to 0, then −1. (+1/0) lies 0.21 eV above the valence-band top and 3.35 eV below the conduction-band bottom. (0/−1) lies 0.73 eV above the valence-band top and 2.83 eV below the conduction-band bottom.", "Counting from the valence-band top, the study from r²SCAN's energies, in the same gap, has (0/−1) at 1.19 eV. That study's energy at a charge of 0 isn't plain r²SCAN's, whose self-interaction tends to spread a carrier. The trapped hole's energy is taken from its orbital, as calculated in the same structure without that carrier.", "At a charge of −1, it has 6 O at 2.15 Å, where In had 6 O at 2.20 Å. At a charge of 0, with one unpaired electron and 87% of the atoms' spin on two O, it has 6 O at 2.08 to 2.18 Å, where In had 6 O at 2.20 Å. At a charge of +1, it has 6 O at 1.99 to 2.19 Å, where In had 6 O at 2.20 Å, and lies 0.3 Å off the site, and 2 O atoms have moved 0.7 Å towards the defect's site, and two O have formed a bond of 1.55 Å.", "With self-interaction taken out, the study in r²SCAN traps a hole 1.19 eV from the valence-band top, at a charge of 0. Methods can differ by half an eV or more on such a carrier, even on one structure.", "No starting structure put a second hole into the first one's distortion, so a state with two may lie lower than any here, which would deepen its level or add one.", "In the study in r²SCAN, the last hole at a charge of +1 is bound hardly more deeply, if at all, than one that traps itself in the perfect crystal, which gains 0.28 eV with its self-interaction avoided. So it may belong or pass to the host, and that charge may not be stable. HSE06 often makes so wide a gap too narrow, by a few tenths of an eV or, in the widest, by over 2 eV, so levels may lie further from one edge or both than is given, and one just inside the true gap may be missed.", "The remaining notes are on the crystal's structure and ground state.", "The crystal lies 16 meV per atom above another structure of this formula, one built by analogy with a form of SrIn₂O₄, in space group Pnma."]}, "run_times": {"this_property": ["Our DFT code, r²SCAN single point (14 atoms, 4×4×4 k-mesh): 6 s on 4 vCPUs (Intel Xeon).", "Our DFT code, HSE06 single point with band energies (14 atoms, 4×4×4 k-mesh, bands at 1 k-point): 21 s on 16 vCPUs (Intel Xeon).", "Our DFT code, r²SCAN single point with band energies (14 atoms, 5×5×5 k-mesh, bands at 4 k-points): 4 s on 4 vCPUs (Intel Xeon 6975P-C).", "Our DFT code, r²SCAN DFPT Γ-point phonons, permittivity and Born charges with their ground state (14 atoms, 4×4×4 k-mesh, further k-points of its own for the field's response): 55 s on 4 vCPUs (Intel Xeon 6975P-C).", "pydefect, finite-size charge corrections, 29 runs: 2 to 4 s each on 4 vCPUs (AMD EPYC), summing to 88 s.", "Its runs, timed or not, include those on the perfect crystal, and the semilocal search for the defect's structures."]}}